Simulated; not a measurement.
{"formula": "Rb2Li2HfS4", "space_group": "C2/m", "property": "Bader charges", "method": {"name": "r²SCAN, with Bader's analysis of the density", "program": "our DFT code", "known_error": "In our tests on over 100 crystals, our DFT code's and VASP's mean charges of an element differed by 0.01 e in the median, and by about 0.3 e at most, in perchlorates, where our DFT code's match a calculation with all the electrons."}, "notes": ["Sites are numbered by element in the order of the structure's list, and are given only where an element's atoms differ by 0.05 e or more.", "A Bader charge is not an oxidation state: in a salt it's usually smaller, and in an alloy it also counts how the atoms share the space.", "Our own script averages the atoms' charges, and gives any maximum of the density on a bond between two like atoms of a non-metal or metalloid to those atoms.", "The values leave out spin–orbit coupling.", "The remaining notes are on the crystal's structure and ground state.", "The gap in r²SCAN is typically 20 to 30% too narrow, by our tests."], "values": {"mean_charges_e": {"Rb": 0.81, "Li": 0.87, "Hf": 2.29, "S": -1.41}, "charges_of_unlike_sites_e": {"S1": -1.47, "S2": -1.35}, "mean_basin_volumes_Å3": {"Rb": 27.0, "Li": 3.3, "Hf": 12.7, "S": 32.6}}, "structure": {"cell": {"a": 14.504, "b": 3.902, "c": 7.621, "beta": 109.28}, "sites": [["Rb", "4i", 0.1378, 0, 0.5607], ["Li", "4i", 0.3199, 0, 0.0172], ["Hf", "2a", 0, 0, 0], ["S", "4i", 0.1856, 0, 0.1572], ["S", "4i", 0.4847, 0, 0.217]], "relaxed_in": "r²SCAN", "starting_structure": "a calculated one from the Alexandria database"}, "ground_state": {"method": "r²SCAN", "program": "our DFT code", "energy_above_hull_meV_per_atom": 9, "magnetic_order": "none"}, "run_times": {"this_property": ["Our DFT code, r²SCAN single point with Bader charges (9 atoms, 200 k-points): 21 s on 4 vCPUs (Intel Xeon)."]}}